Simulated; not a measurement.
{"formula": "Ca2Ru2As2N", "space_group": "C2/m", "property": "plasma frequency and Fermi velocity", "method": {"name": "r²SCAN", "program": "The DFT code and BoltzTraP2 26.3.1", "known_error": "In our tests on 28 metals, its plasma frequencies missed the measured ones by 13% in the median and were mostly too high, most of all in the magnets Fe and FeSn, at 1.7 and 2.6 times the measured."}, "notes": ["BoltzTraP2 interpolated the bands from 3494 irreducible k-points. The sums over the Fermi surface are at 300 K, without spin–orbit coupling. The plasma frequency is Drude's, unscreened. All electrons are taken to have one mean free path λ, which isn't calculated. Correlations that make electrons heavier are left out."], "structure": {"cell": {"a": 11.348, "b": 3.902, "c": 6.882, "beta": 124.04}, "sites": [["Ca", "4i", 0.4409, 0, 0.7058], ["Ru", "4i", 0.1848, 0, 0.069], ["As", "4i", 0.1763, 0, 0.7064], ["N", "2a", 0, 0, 0]], "relaxed_in": "r²SCAN", "starting_structure": "a calculated one from the Alexandria database"}, "values": {"plasma_frequency_eV": 2.91, "rms_fermi_velocity_1e5_m_per_s": 3.57, "resistivity_times_mean_free_path_1e-16_ohm_m2": 22.6, "lowest_plasma_frequency_eV": 1.48, "highest_plasma_frequency_eV": 3.58, "resistivity_times_mean_free_path_along_best_axis_1e-16_ohm_m2": 15.1, "resistivity_times_mean_free_path_along_worst_axis_1e-16_ohm_m2": 70.1}, "ground_state": {"method": "r²SCAN", "program": "dft", "energy_above_hull_meV_per_atom": 11, "magnetic_order": "none"}, "notes_on_the_results": {"notes": ["The plasma frequency is 3.58 eV at 11° from the normal to the bc plane, 3.21 along b and 1.48 at 11° from c, with a root mean square of 2.91. On their own k-mesh, these sums have 0.46 states per eV and atom at the Fermi level.", "The resistivity times λ is 15.1 × 10⁻¹⁶ Ω m² at 13° from the normal to the bc plane, 19.3 along b and 70.1 at 13° from c, with a harmonic mean of 22.6."]}, "run_times": {"this_property": ["r²SCAN single point with band energies, 8 runs (7 atoms, 360 k-points): from 9 s (bands at 164 k-points) to 23 s (bands at 1,747 k-points) on 16 vCPUs (AMD EPYC), summing to 1.9 min.", "BoltzTraP2, band interpolation and Boltzmann transport, 3 runs (7 atoms, 5 bands): from 4 s (164 irreducible k-points) to 10 s (1,256 irreducible k-points) on 4 vCPUs (AMD EPYC), summing to 18 s.", "BoltzTraP2, band interpolation and Boltzmann transport (7 atoms, 5 bands, 3,494 irreducible k-points): 25 s on 32 vCPUs (AMD EPYC).", "Together these used 46 vCPU-minutes."]}}